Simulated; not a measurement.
{"formula": "HfPd8Ga2", "space_group": "C2/m", "property": "electric field gradients and quadrupole couplings", "method": {"name": "r²SCAN", "program": "our DFT code", "known_error": "In our tests on 74 crystals, 83 quadrupole couplings of various elements lay typically 10% from the measured ones, and within 25% four times in five, though small ones can be far off."}, "notes": ["The gradients are for atoms at rest. Vzz is the tensor's principal value of largest size. A coupling is the size of eQVzz/h, for the isotope's tabulated quadrupole moment Q (Stone, IAEA, INDC(NDS)-0833, 2021). A site's number counts its element's sites in the structure's order.", "Spin–orbit coupling is left out, which can move the gradients at and beside Hf. In our tests it moved some heavy elements' by next to nothing, and Bi's in Bi₂Se₃ by over half."], "caution": "Some of these results are doubtful; see the notes after them.", "values": {"sites": {"Hf": {"Vzz_1e21_V_per_m2": -4.24, "asymmetry": 0.41, "isotope": "177Hf", "quadrupole_coupling_size_MHz": 345, "highest_NQR_line_MHz": 72.7}, "Pd1": {"Vzz_1e21_V_per_m2": 3.9, "asymmetry": 0.51, "isotope": "105Pd", "quadrupole_coupling_size_MHz": 62.2, "highest_NQR_line_MHz": 17.8}, "Pd2": {"Vzz_1e21_V_per_m2": -3.81, "asymmetry": 0.91, "isotope": "105Pd", "quadrupole_coupling_size_MHz": 60.8, "highest_NQR_line_MHz": 16.3}, "Pd3": {"Vzz_1e21_V_per_m2": -7.28, "asymmetry": 0.58, "isotope": "105Pd", "quadrupole_coupling_size_MHz": 116, "highest_NQR_line_MHz": 32.9}, "Pd4": {"Vzz_1e21_V_per_m2": 4.02, "asymmetry": 0.96, "isotope": "105Pd", "quadrupole_coupling_size_MHz": 64.1, "highest_NQR_line_MHz": 17.1}, "Ga": {"Vzz_1e21_V_per_m2": 4.42, "asymmetry": 0.7, "Vzz_axis": "at 77° to its shortest bond (to Pd)", "isotope": "69Ga", "quadrupole_coupling_size_MHz": 18.3, "highest_NQR_line_MHz": 9.86}}}, "structure": {"cell": {"a": 13.845, "b": 4.087, "c": 6.4, "beta": 112.38}, "sites": [["Hf", "2a", 0, 0, 0], ["Pd", "4i", 0.1074, 0, 0.4658], ["Pd", "4i", 0.1785, 0, 0.9309], ["Pd", "4i", 0.3463, 0, 0.781], ["Pd", "4i", 0.462, 0, 0.2692], ["Ga", "4i", 0.2888, 0, 0.3393]], "relaxed_in": "r²SCAN", "starting_structure": "a calculated one from the Alexandria database"}, "ground_state": {"method": "r²SCAN", "program": "our DFT code", "energy_above_hull_meV_per_atom": 77, "magnetic_order": "none"}, "notes_on_the_results": {"notes": ["By Löwdin's projections, Ga's p orbital along the axis of Vzz holds 0.70 electrons, and the two across it 0.76 each on average. These counts move charge from anions to cations, so they compare only between sites with like neighbours, and to about 0.03 electron. In our tests an imbalance of under 0.2 electron followed the gradient poorly.", "The gradient at Pd1, Pd2, Pd3 and Pd4 is what is left of large parts that cancel. In our repeats of gradients over 0.3 × 10²¹ V/m² that passed our other checks, our DFT code's and VASP's sizes differed by over a quarter at 3 of 36 sites of Pd and 12 of 55 of Pt.", "At Hf, Pd1, Pd2, Pd3 and Pd4, a coarser mesh of k-points may change the gradient by up to a quarter, or by 0.04 × 10²¹ V/m² where it is small.", "Where the asymmetry is near 1, Vzz's sign and axis say little."]}, "run_times": {"this_property": ["Our DFT code, r²SCAN single point with electric field gradients, 2 runs (11 atoms): 10 s (560 k-points) and 29 s (1,250 k-points) on 16 vCPUs.", "Our DFT code, r²SCAN single point (11 atoms, 560 k-points): 26 s on 16 vCPUs (Intel Xeon).", "Together these used 17 vCPU-minutes."]}}